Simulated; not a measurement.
{"formula": "BiMgFe2O6", "space_group": "R3", "property": "plasma frequency and Fermi velocity", "method": {"name": "r²SCAN+U (U = 2.5 eV on Fe)", "program": "The DFT code and BoltzTraP2 26.3.1", "known_error": "In our tests on 28 metals, its plasma frequencies missed the measured ones by 13% in the median and were mostly too high, most of all in the magnets Fe and FeSn, at 1.7 and 2.6 times the measured."}, "notes": ["BoltzTraP2 interpolated the bands from 825 irreducible k-points. The sums over the Fermi surface are at 300 K, without spin–orbit coupling. The plasma frequency is Drude's, unscreened. All electrons are taken to have one mean free path λ, which isn't calculated. Correlations that make electrons heavier are left out.", "These figures depend on the U, and this method can leave a real Mott insulator metallic.", "These are the figures of the magnetic order that is given, and can change much with that order.", "The remaining notes are on the crystal's structure and ground state.", "r²SCAN+U can choose the wrong magnetic order, or give one to a crystal that really has none."], "caution": "Some of these results are doubtful; see the notes after them.", "values": {"plasma_frequency_eV": 0.79, "rms_fermi_velocity_1e5_m_per_s": 1.93, "resistivity_times_mean_free_path_1e-16_ohm_m2": 183, "lowest_plasma_frequency_eV": 0.72, "highest_plasma_frequency_eV": 0.82, "resistivity_times_mean_free_path_along_best_axis_1e-16_ohm_m2": 159, "resistivity_times_mean_free_path_along_worst_axis_1e-16_ohm_m2": 198, "spin_polarisation_of_current_percent": -51}, "structure": {"cell": {"a": 5.295, "c": 13.976}, "sites": [["Bi", "3a", 0, 0, 0], ["Mg", "3a", 0, 0, 0.4919], ["Fe", "3a", 0, 0, 0.2775], ["Fe", "3a", 0, 0, 0.7848], ["O", "9b", 0.0203, 0.6428, 0.5492], ["O", "9b", 0.0208, 0.4052, 0.051]], "relaxed_in": "r²SCAN+U (U = 2.5 eV on Fe)", "starting_structure": "a calculated one from the Alexandria database"}, "ground_state": {"method": "r²SCAN+U", "program": "dft", "energy_above_hull_meV_per_atom": 85, "magnetic_order": "ferrimagnetic"}, "notes_on_the_results": {"notes": ["The plasma frequency is 0.82 eV in the ab plane and 0.72 along c, with a root mean square of 0.79.", "The resistivity times λ is 198 × 10⁻¹⁶ Ω m² in the ab plane and 159 along c, with a harmonic mean of 183.", "The mean plasma frequency is 0.39 eV for the majority spin and 0.68 eV for the minority spin, which add in squares. In these sums the two spins have 0.05 and 0.02 states per eV and atom, with root-mean-square velocities of 1.10 and 3.42 × 10⁵ m/s. With one relaxation time, the current's spin polarisation is 51%, in favour of the minority spin.", "In this method it has few carriers, whose number rests on a slight overlap of the bands, so these figures are only rough.", "The remaining notes are on the crystal's structure and ground state.", "The crystal comes out as a metal with its U, which suits insulators: a U favours moments, and an order of charges or orbitals that would open a gap can be missed."]}, "run_times": {"this_property": ["r²SCAN+U single point with band energies, 5 runs (10 atoms, 800 k-points, spin-polarised): from 24 s (bands at 125 k-points) to 63 s (bands at 825 k-points) on 16 vCPUs (AMD EPYC), summing to 3.7 min.", "BoltzTraP2, band interpolation and Boltzmann transport, 3 runs (10 atoms, 2 bands): from 2 s (125 irreducible k-points) to 6 s (825 irreducible k-points) on 4 vCPUs (AMD EPYC), summing to 11 s.", "Together these used 59 vCPU-minutes."]}}